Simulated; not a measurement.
{"formula": "ZnMoF5", "space_group": "P2_1/c", "property": "band gap and magnetic moments under pressure", "method": {"name": "r²SCAN+U (U = 2.7 eV on Mo), from cells of slightly less and more volume with the shape and atoms relaxed, at 0 K", "program": "dft", "known_error": "In our tests of r²SCAN on nine mostly stiff crystals without moments, the gap's dE/d ln V was on average 1.0 eV from the measured one and its dE/dP 7 meV per GPa, though a soft crystal's error per GPa can be many times that, and those tests say nothing of a magnet's slopes."}, "notes": ["The remaining notes are on the crystal's structure and ground state.", "The gap in r²SCAN+U may be too narrow, but a U on Mo or W can also open a gap in a crystal that is really a metal.", "r²SCAN+U can choose the wrong magnetic order, or give one to a crystal that really has none."], "caution": "Some of these results are doubtful; see the notes after them.", "structure": {"cell": {"a": 5.079, "b": 10.223, "c": 7.736, "beta": 108.08}, "sites": [["Zn", "4e", -0.0124, -0.0011, 0.2832], ["Mo", "4e", 0.4074, 0.2417, 0.1341], ["F", "4e", 0.0778, 0.118, 0.1111], ["F", "4e", 0.1572, 0.1026, 0.5149], ["F", "4e", 0.2439, 0.6428, 0.8222], ["F", "4e", 0.3641, 0.5838, 0.2507], ["F", "4e", 0.3768, 0.1751, 0.874]], "relaxed_in": "r²SCAN+U (U = 2.7 eV on Mo)", "starting_structure": "a calculated one from the Alexandria database"}, "values": {"gap_slope_with_pressure_meV_per_GPa": null, "gap_slope_with_log_volume_eV": null, "least_direct_gap_slope_with_log_volume_eV": null, "log_moment_slope_with_log_volume": 0.0, "hydrostatic_bulk_modulus_GPa": 14.3}, "ground_state": {"method": "r²SCAN+U", "program": "dft", "energy_above_hull_meV_per_atom": 67, "band_gap_eV": 3.55, "magnetic_order": "ferromagnetic", "kind_of_order_is_decided_in_this_method": false}, "notes_on_the_results": {"notes": ["With 2% less and more volume (steps of 0.02 in ln V), and the shape and atoms relaxed, in the same magnetic order, the pressure changes by +0.34 and −0.23 GPa, which is a bulk modulus of 14.3 GPa. Each 1% of volume changes a by 0.72%, b by −0.06% and c by 0.31%, and the angles too.", "The r²SCAN+U gap changes by +57 meV when squeezed and by −82 meV when stretched. Those make no single slope. The squeezed side alone gives a dE/d ln V of −2.87 eV and the stretched side −4.09, and neither counts as a result.", "The least direct gap changes by +62 meV when squeezed and by −85 meV when stretched. Those make no single slope. The squeezed side alone gives a dE/d ln V of −3.12 eV and the stretched side −4.25, and neither counts as a result.", "The integral of the spin density's size, which is 0.44 μB per atom, changes by 0.00% when squeezed and by 0.00% when stretched, so d ln m/d ln V is 0.00. The net moment doesn't change.", "The remaining notes are on the crystal's structure and ground state.", "The magnetic order is undecided, since the lowest states are too close to rank with confidence.", "The gap depends on the order: in r²SCAN+U and on the same k-points, another state, with opposed spins and no net moment, has a gap that is 0.12 eV wider."]}, "run_times": {"this_property": ["r²SCAN+U relaxation in a fixed cell, 9 runs (28 atoms, 108 k-points, spin-polarised): from 71 s (2 steps) to 3.4 min (5 steps) on 16 vCPUs (Intel Xeon), summing to 19 min.", "r²SCAN+U single point with band energies, 3 runs (28 atoms, 108 k-points, spin-polarised): from 44 s to 65 s (both of those: bands at 37 k-points) on 16 vCPUs (Intel Xeon), summing to 2.7 min.", "Together these used 5.8 vCPU-hours."]}}